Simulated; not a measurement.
{"formula": "AgTe2F11", "space_group": "Ima2", "property": "orbital make-up of the electronic states", "method": {"name": "r²SCAN, with Löwdin's projections of the states", "program": "our DFT code", "known_error": "In our tests on 61 crystals, our DFT code and VASP agreed within 0.05 eV on a centre and 1 point on a share nine times in ten, but another choice of orbitals often changes a share by 10 to 60% of itself, and typically moves a centre by 0.1 eV, or by 0.3 for an early metal's d and 0.7 for a metal's p."}, "notes": ["Our DFT code projects the states on free atoms' orbitals, made orthogonal by Löwdin's method, and our own script averages over energy, so counts and shares are approximate.", "A shell's centre is the mean energy of the middle 80% of its filled states, over all its element's atoms, and its marks are the means around their 10% and 90% points. Its count includes its share of the bonds, so a formally empty shell has one too.", "What a shell has below the lowest energy that is counted, as in the 2s bands of N, O and F, is left out, so its count can be short.", "Energies are from the valence-band top, and states are counted down to −12 eV, or −17 for Te 5s. A shell may have gaps between its marks, so its centre is a mean and needn't be a level. Weight in a distant band can pull a mark far out, and the centre too.", "The shares of the highest filled and the lowest empty state are means over any states that are degenerate with them. Those within 0.3 eV can differ, since a flatter band nearby can outweigh that state.", "The rest of the states lies in shells that aren't named, such as most elements' outer s, or in no orbital, as between the atoms. Most metals' empty p shells aren't projected on, so their neighbours' counts and shares take in part of that weight.", "These states are calculated without spin–orbit coupling, which would split Te 5p.", "The remaining notes are on the crystal's structure and ground state.", "r²SCAN puts Cu's and Ag's filled d levels too high, so such a compound's gap is typically 1 to 2 eV too narrow, and can close."], "values": {"filled_shells": {"Ag 4d": {"electrons_per_atom": 9.9, "centre_eV": -1.07, "lower_mark_eV": -2.2, "upper_mark_eV": -0.4}, "Te 5s": {"electrons_per_atom": 1.1, "centre_eV": -10.01, "lower_mark_eV": -12.8, "upper_mark_eV": -1.7}, "Te 5p": {"electrons_per_atom": 1.2, "centre_eV": -6.92, "lower_mark_eV": -8.8, "upper_mark_eV": -2.5}, "F 2p": {"electrons_per_atom": 5.5, "centre_eV": -5.12, "lower_mark_eV": -7.5, "upper_mark_eV": -3.2}}, "shares_within_0.3_eV_of_the_valence_band_top_percent": {"Ag 4d": 70, "F 2p": 20, "Te 5p": 5, "Te 5s": 3, "the rest": 2}, "shares_within_0.3_eV_of_the_conduction_band_bottom_percent": {"F 2p": 48, "Te 5s": 46, "Te 5p": 1, "the rest": 6}, "shares_of_the_highest_filled_state_percent": {"Ag 4d": 60, "F 2p": 24, "Te 5p": 10, "Te 5s": 5, "the rest": 2}, "shares_of_the_lowest_empty_state_percent": {"F 2p": 46, "Te 5s": 44, "Te 5p": 1, "the rest": 8}}, "structure": {"cell": {"a": 9.91, "b": 10.171, "c": 9.46}, "sites": [["Ag", "4a", 0, 0, 0], ["Te", "4b", 0.25, 0.1817, 0.4657], ["Te", "4b", 0.25, 0.7398, 0.2282], ["F", "4b", 0.25, 0.0422, 0.5888], ["F", "4b", 0.25, 0.172, 0.8503], ["F", "4b", 0.25, 0.6636, 0.8969], ["F", "8c", 0.1064, 0.6409, 0.3346], ["F", "8c", 0.115, 0.6259, 0.6741], ["F", "8c", 0.118, 0.1057, 0.3586], ["F", "8c", 0.1198, 0.2376, 0.0747]], "relaxed_in": "r²SCAN", "starting_structure": "a calculated one from the Alexandria database"}, "ground_state": {"method": "r²SCAN", "program": "our DFT code", "energy_above_hull_meV_per_atom": 36, "magnetic_order": "none"}, "run_times": {"this_property": ["Our DFT code, r²SCAN single point with density of states (28 atoms, 4×4×4 k-mesh, 8×8×8 k-mesh for the density of states): 94 s on 16 vCPUs (AMD EPYC)."]}}